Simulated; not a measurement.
{"formula": "Ca4Bi6O13", "space_group": "Amm2", "property": "phonon spectrum", "method": {"name": "harmonic phonons by finite displacements in r²SCAN", "program": "The DFT code for the forces and phonopy 4.13 for the interpolation, with our own scripts for the force constants and sums", "known_error": "In our tests of r²SCAN on insulators without moments, the highest optical frequency at Γ, without any longitudinal shift, was typically 1.3% from the measured one (91 crystals) and the entropy at 298 K 1.2% (62), with nine in ten within about 6 and 4%, but one soft polar mode was 30% too low."}, "notes": ["The force constants are from frozen waves at 6 distinct wavevectors, on a superlattice that is at least 11 Å across.", "The LO–TO splitting is from Born charges and ε∞ found by perturbation theory with r²SCAN.", "The optical frequencies at Γ are without the shift of the longitudinal modes.", "The sums over the modes are given whether or not the crystal survives to each temperature, and leave out anharmonicity and thermal expansion.", "An instability between the calculated wavevectors could be missed, as could a weak one to a uniform strain.", "The Debye temperature is that of a Debye spectrum with the same mean frequency, and can lie far from the usual one, which rests on the sound waves.", "The dispersion's lines are in the reciprocal axes of the conventional cell, and run from Γ up to the wave that doubles the primitive cell. A point with * is interpolated, which is least sure for the lowest branches, and can make a real mode imaginary. At ζ = 0 the longitudinal modes have their shift for that direction.", "Wavevectors q are in the reciprocal axes of the conventional cell. After ≡ comes the shortest equivalent one.", "The vibrations are calculated without spin–orbit coupling, which can shift them with such heavy atoms.", "The remaining notes are on the crystal's structure and ground state.", "With spin–orbit coupling a gap in r²SCAN is usually too narrow, so it needn't be nearer the real one than the gap without."], "values": {"has_imaginary_modes": false, "highest_frequency_cm-1": 733, "optical_frequencies_at_gamma_cm-1": [44, 47, 55, 58, 61, 66, 75, 85, 94, 97, 100, 109, 111, 113, 113, 120, 126, 140, 156, 168, 173, 195, 195, 204, 205, 206, 208, 213, 218, 235, 236, 243, 248, 249, 273, 274, 274, 282, 294, 295, 304, 305, 306, 316, 320, 333, 333, 347, 347, 354, 374, 396, 398, 425, 442, 442, 462, 508, 529, 540, 549, 557, 583, 588, 588, 670], "highest_longitudinal_frequency_at_gamma_cm-1": 715, "frequencies_at_zone_boundary_cm-1": {"q = (0, 0, 1) ≡ (0, 1, 0)": [19, 35, 41, 44, 47, 48, 62, 65, 67, 69, 71, 82, 92, 105, 111, 118, 120, 122, 123, 127, 137, 146, 171, 182, 188, 189, 199, 205, 209, 210, 216, 218, 237, 238, 246, 258, 259, 271, 274, 275, 276, 294, 296, 299, 303, 309, 316, 319, 331, 334, 343, 352, 376, 396, 398, 419, 421, 428, 447, 468, 520, 536, 543, 567, 577, 584, 591, 620, 670], "q = (1/2, 0, 1) ≡ (1/2, 1, 0)": [33, 55, 56, 57, 67, 70, 70, 72, 76, 84, 88, 92, 101, 104, 109, 109, 112, 114, 123, 161, 161, 167, 173, 185, 190, 200, 204, 213, 214, 220, 222, 224, 224, 235, 236, 248, 249, 250, 261, 273, 273, 280, 295, 298, 299, 315, 323, 324, 354, 357, 357, 376, 381, 387, 389, 394, 417, 425, 434, 445, 534, 544, 558, 561, 565, 574, 576, 588, 730], "q = (1/2, 0, 0)": [36, 40, 50, 52, 70, 76, 78, 80, 82, 84, 87, 92, 100, 100, 106, 108, 109, 114, 130, 158, 160, 166, 173, 191, 193, 201, 204, 211, 214, 219, 221, 228, 228, 236, 237, 238, 246, 258, 275, 276, 276, 282, 287, 287, 307, 317, 327, 335, 342, 352, 361, 367, 369, 374, 412, 419, 431, 432, 450, 459, 516, 519, 560, 564, 565, 571, 574, 580, 733], "q = (0, 1/2, 1/2)": [38, 41, 46, 48, 55, 59, 60, 69, 72, 74, 83, 87, 89, 104, 108, 112, 116, 123, 125, 127, 133, 158, 174, 175, 177, 180, 183, 202, 217, 223, 227, 231, 237, 239, 239, 241, 249, 262, 264, 279, 291, 293, 301, 302, 306, 319, 319, 330, 333, 338, 355, 363, 366, 372, 395, 407, 424, 430, 438, 478, 514, 534, 550, 554, 558, 570, 578, 634, 670], "q = (1/2, 1/2, 1/2)": [53, 57, 64, 65, 72, 78, 81, 90, 91, 94, 95, 95, 97, 100, 102, 103, 115, 120, 122, 166, 169, 170, 176, 189, 189, 190, 191, 208, 217, 223, 231, 233, 235, 240, 244, 246, 259, 259, 262, 265, 271, 279, 287, 290, 294, 305, 308, 320, 340, 344, 347, 353, 381, 381, 392, 394, 426, 434, 440, 472, 532, 534, 549, 552, 557, 571, 586, 590, 724]}, "dispersion_cm-1": {"(ζ, 0, 0)": {"ζ = 0": [0, 0, 0, 44, 52, 55, 61, 66, 75, 76, 85, 94, 97, 100, 109, 111, 113, 113, 126, 127, 141, 157, 168, 173, 195, 202, 204, 205, 208, 213, 217, 235, 236, 243, 248, 249, 268, 273, 274, 274, 282, 295, 304, 305, 306, 316, 319, 333, 333, 340, 347, 354, 364, 396, 398, 421, 425, 442, 444, 462, 508, 529, 549, 551, 557, 583, 588, 588, 715], "ζ = 1/4*": [16, 22, 49, 51, 61, 63, 67, 75, 80, 82, 86, 90, 90, 98, 98, 110, 116, 118, 136, 140, 148, 158, 172, 184, 195, 202, 205, 207, 214, 217, 220, 231, 231, 236, 241, 251, 259, 263, 272, 274, 281, 284, 295, 299, 308, 317, 326, 330, 338, 348, 352, 357, 366, 388, 406, 419, 431, 437, 444, 462, 511, 526, 554, 555, 560, 578, 583, 584, 724], "ζ = 1/2": [36, 40, 50, 52, 70, 76, 78, 80, 82, 84, 87, 92, 100, 100, 106, 108, 109, 114, 130, 158, 160, 166, 173, 191, 193, 201, 204, 211, 214, 219, 221, 228, 228, 236, 237, 238, 246, 258, 275, 276, 276, 282, 287, 287, 307, 317, 327, 335, 342, 352, 361, 367, 369, 374, 412, 419, 431, 432, 450, 459, 516, 519, 560, 564, 565, 571, 574, 580, 733]}, "(0, ζ, 0)": {"ζ = 0": [0, 0, 0, 44, 47, 58, 61, 63, 66, 76, 85, 96, 97, 107, 109, 111, 113, 113, 120, 126, 140, 156, 168, 173, 195, 199, 204, 205, 206, 208, 213, 218, 235, 236, 245, 248, 249, 273, 274, 281, 282, 294, 295, 304, 306, 307, 316, 320, 333, 333, 347, 347, 374, 388, 398, 416, 425, 442, 462, 466, 508, 540, 549, 556, 578, 583, 588, 622, 670], "ζ = 1/2*": [13, 20, 31, 43, 47, 53, 62, 65, 66, 71, 80, 89, 95, 106, 113, 115, 116, 118, 118, 126, 139, 151, 173, 174, 191, 193, 202, 205, 210, 211, 213, 218, 234, 240, 244, 253, 253, 271, 274, 278, 281, 293, 297, 301, 306, 310, 311, 327, 327, 334, 345, 350, 375, 392, 398, 419, 423, 435, 455, 467, 514, 538, 545, 563, 578, 584, 589, 621, 670], "ζ = 1": [19, 35, 41, 44, 47, 48, 62, 65, 67, 69, 71, 82, 92, 105, 111, 118, 120, 122, 123, 127, 137, 146, 171, 182, 188, 189, 199, 205, 209, 210, 216, 218, 237, 238, 246, 258, 259, 271, 274, 275, 276, 294, 296, 299, 303, 309, 316, 319, 331, 334, 343, 352, 376, 396, 398, 419, 421, 428, 447, 468, 520, 536, 543, 567, 577, 584, 591, 620, 670]}, "(0, 0, ζ)": {"ζ = 0": [0, 0, 0, 44, 47, 55, 58, 61, 67, 75, 86, 94, 98, 100, 109, 113, 113, 116, 120, 126, 140, 156, 168, 174, 195, 195, 205, 205, 206, 208, 217, 218, 235, 243, 243, 249, 253, 273, 274, 281, 282, 294, 297, 305, 306, 316, 317, 320, 333, 347, 347, 354, 374, 379, 396, 398, 442, 442, 450, 490, 508, 529, 540, 549, 557, 586, 588, 632, 670], "ζ = 1/2*": [38, 41, 44, 48, 55, 59, 61, 68, 73, 74, 81, 89, 93, 100, 108, 112, 117, 123, 124, 128, 133, 158, 175, 175, 177, 181, 182, 202, 217, 224, 227, 229, 238, 238, 240, 241, 247, 262, 264, 280, 291, 293, 301, 302, 306, 319, 319, 330, 331, 340, 354, 363, 366, 372, 393, 408, 423, 430, 437, 478, 514, 534, 549, 553, 558, 571, 577, 634, 670], "ζ = 1": [19, 35, 41, 44, 47, 48, 62, 65, 67, 69, 71, 82, 92, 105, 111, 118, 120, 122, 123, 127, 137, 146, 171, 182, 188, 189, 199, 205, 209, 210, 216, 218, 237, 238, 246, 258, 259, 271, 274, 275, 276, 294, 296, 299, 303, 309, 316, 319, 331, 334, 343, 352, 376, 396, 398, 419, 421, 428, 447, 468, 520, 536, 543, 567, 577, 584, 591, 620, 670]}}, "density_of_states": {"bin_width_cm-1": 40, "percent_of_modes": [2, 11, 12, 5, 7, 12, 10, 9, 7, 4, 5, 2, 1, 5, 5, 1, 0, 1, 0]}, "mean_frequency_cm-1": 266, "mean_frequency_by_element_cm-1": {"Ca": 216, "Bi": 111, "O": 353}, "debye_temperature_of_the_mean_frequency_K": 511, "widest_gap_cm-1": 36, "branch_groups": [{"branches": 60, "range_cm-1": [0, 490], "kinetic_energy_percent": {"O": 51, "Bi": 29, "Ca": 20}}, {"branches": 8, "range_cm-1": [508, 634], "kinetic_energy_percent": {"O": 94}}, {"branches": 1, "range_cm-1": [670, 733], "kinetic_energy_percent": {"O": 96}}], "zero_point_energy_meV_per_atom": 49.5, "vibrational_free_energy_meV_per_atom": {"50 K": 49, "100 K": 46, "200 K": 32, "298 K": 8, "600 K": -102, "1000 K": -306}, "vibrational_entropy_J_per_K_mol_atoms": {"50 K": 3.1, "100 K": 8.6, "200 K": 18.7, "298 K": 26.6, "600 K": 42.5, "1000 K": 54.9}, "isochoric_heat_capacity_J_per_K_mol_atoms": {"50 K": 5.2, "100 K": 11.1, "200 K": 18.1, "298 K": 21.2, "600 K": 23.8, "1000 K": 24.5}, "isochoric_specific_heat_at_298_K_J_per_g_K": 0.3, "mean_on_site_force_constant_N_per_m": {"Ca": 122, "Bi": 258, "O": 139}, "rms_displacement_along_one_axis_at_298_K_Å": {"Ca": 0.09, "Bi": 0.087, "O": 0.114}, "rms_displacement_along_one_axis_at_0_K_Å": {"Ca": 0.048, "Bi": 0.032, "O": 0.063}, "rms_displacement_by_axis_at_298_K_Å": {"Ca": {"a": 0.098, "b": 0.089, "c": 0.082}, "Bi": {"a": 0.085, "b": 0.089, "c": 0.087}, "O": {"a": 0.124, "b": 0.116, "c": 0.101}}}, "measured": ["Measured: heat capacity 504.1 J/(mol K) (298.15 K).", "Measured: heat capacity 504.1 J/(mol K), or 21.92 J/(K·mol of atoms) (298.15 K).", "Measured: standard entropy 24.96 J/(K·mol of atoms) (298.15 K, low-temperature heat capacity).", "Measured: standard entropy 574.1 J/(mol K) (298.15 K, low-temperature heat capacity)."], "structure": {"cell": {"a": 7.229, "b": 17.476, "c": 5.935}, "sites": [["Ca", "8f", 0.2469, 0.2147, 0], ["Bi", "4c", 0.2722, 0, 0.0705], ["Bi", "4d", 0, 0.1118, 0.5495], ["Bi", "4e", 0.5, 0.1137, 0.5578], ["O", "2a", 0, 0, 0.1677], ["O", "4d", 0, 0.217, 0.7157], ["O", "4e", 0.5, 0.2203, 0.7059], ["O", "8f", 0.2432, 0.1536, 0.3559], ["O", "8f", 0.267, 0.0895, 0.84]], "relaxed_in": "r²SCAN", "starting_structure": "a calculated one from the Alexandria database"}, "ground_state": {"method": "r²SCAN", "program": "dft", "energy_above_hull_meV_per_atom": 4, "magnetic_order": "none"}, "notes_on_the_results": {"notes": ["The zone's boundary is listed only where a wave doubles the cell. The softest mode there has 78% of its kinetic energy on Bi, 11% on Ca and 10% on O, and moves the atoms mostly along a. Bi moves furthest.", "The remaining notes are on the crystal's structure and ground state.", "Without spin–orbit coupling, a wide gap in r²SCAN of an oxide of Bi is typically within about 10% of the measured edge of absorption."]}, "run_times": {"this_property": ["r²SCAN single point (23 atoms, 96 k-points): 66 s on 4 vCPUs (AMD EPYC).", "r²SCAN single point, 170 runs: from 16 s (23 atoms, 96 k-points) to 1.7 min (46 atoms, 48 k-points) on 16 vCPUs (AMD EPYC), summing to 2.7 h.", "r²SCAN DFPT permittivity and Born charges with their ground state (23 atoms, 48 k-points, 162-point k-mesh for the density and further k-points of its own for the field's response): 84 s on 16 vCPUs (AMD EPYC).", "phonopy, phonon spectrum and thermal properties from given force constants (23 atoms): 15 s on 4 vCPUs (Intel Xeon).", "phonopy, phonon density of states from given force constants (23 atoms): 5 s on 4 vCPUs (Intel Xeon).", "phonopy, phonon dispersion from given force constants (23 atoms): 2 s on 4 vCPUs (Intel Xeon).", "Together these used 44 vCPU-hours."]}}